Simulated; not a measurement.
{"formula": "Fr2LiPuBr6", "space_group": "Fm-3m", "property": "Bader charges", "method": {"name": "r²SCAN+U (U = 1 eV on Pu), with Bader's analysis of the density", "program": "our DFT code", "known_error": "In our tests on over 100 crystals, our DFT code's and VASP's mean charges of an element differed by 0.01 e in the median, and by about 0.3 e at most, in perchlorates, where our DFT code's match a calculation with all the electrons."}, "notes": ["A Bader charge is not an oxidation state: in a salt it's usually smaller, and in an alloy it also counts how the atoms share the space.", "Our own script averages the atoms' charges, and gives any maximum of the density on a bond between two like atoms of a non-metal or metalloid to those atoms.", "The values leave out spin–orbit coupling.", "The remaining notes are on the crystal's structure and ground state.", "Nearly all the compounds of Fr from which the hull is built are copies of like elements' compounds, so a missing competing phase is likelier than usual.", "With spin–orbit coupling a gap in r²SCAN+U is usually too narrow, so it needn't be nearer the real one than the gap without.", "r²SCAN+U can choose the wrong magnetic order, or give one to a crystal that really has none."], "caution": "The crystal's structure or ground state is in some doubt; see the notes after the results.", "structure": {"cell": {"a": 11.281}, "sites": [["Fr", "8c", 0.25, 0.25, 0.25], ["Li", "4a", 0, 0, 0], ["Pu", "4b", 0.5, 0.5, 0.5], ["Br", "24e", 0.2455, 0, 0]], "relaxed_in": "r²SCAN+U (U = 1 eV on Pu)", "starting_structure": "a guess, made by putting other elements into another crystal's structure, with its cell estimated from like compounds, by learned potentials and a fit to DFT's volumes"}, "values": {"mean_charges_e": {"Fr": 0.87, "Li": 0.92, "Pu": 1.93, "Br": -0.77}, "mean_basin_volumes_Å3": {"Fr": 44.6, "Li": 4.1, "Pu": 21.1, "Br": 40.7}}, "ground_state": {"method": "r²SCAN+U", "program": "our DFT code", "energy_above_hull_meV_per_atom": 0, "magnetic_order": "ferromagnetic", "kind_of_order_is_decided_in_this_method": false}, "notes_on_the_results": {"notes": ["The remaining notes are on the crystal's structure and ground state.", "The ground state's moments on plutonium are the spins alone, without the orbital moments that spin–orbit coupling brings. The real moments on plutonium, and their order, may be quite different, or they may vanish.", "The magnetic order is undecided, since the lowest states are too close to rank with confidence. The spins lie 8.0 Å or more apart and hardly couple, so they would be paramagnetic at all but the lowest temperatures.", "An order of the f orbitals shifts atoms by up to 0.02 Å, which is averaged out in the structure that is given."]}, "run_times": {"this_property": ["Our DFT code, r²SCAN+U single point with Bader charges (10 atoms, 128 k-points, spin-polarised): 2.9 min on 4 vCPUs (Intel Xeon)."]}}